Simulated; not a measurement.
{"formula": "BiCdInS4", "space_group": "Imma", "property": "band gap", "method": {"name": "HSE06, without phonons or spin–orbit coupling, but for the values that name the coupling", "program": "dft", "known_error": "In our tests on 150 semiconductors to which it gave 1 to 4 eV, HSE06 missed the measured gap by 0.3 eV on average, and was up to about 1 eV too narrow in ionic ones."}, "notes": ["The change that spin–orbit coupling makes to the gap is from HSE06 made self-consistent with it.", "Coordinates of k are in the reciprocal axes of the conventional cell."], "values": {"band_gap_eV": 1.43, "gap_type": "indirect", "valence_top_at": "zone-boundary point k = (0, 0, 1)", "conduction_bottom_at": "Γ", "least_direct_gap_eV": 2.31, "least_direct_gap_at": "Γ", "band_gap_with_spin_orbit_eV": 1.39, "least_direct_gap_with_spin_orbit_eV": 2.3}, "structure": {"cell": {"a": 7.871, "b": 7.863, "c": 11.217}, "sites": [["Bi", "4c", 0.25, 0.25, 0.25], ["Cd", "4e", 0, 0.25, 0.6243], ["In", "4a", 0, 0, 0], ["S", "8h", 0, 0.0012, 0.2336], ["S", "8i", 0.2273, 0.25, 0.0008]], "relaxed_in": "r²SCAN+rVV10", "starting_structure": "a calculated one from the Alexandria database"}, "ground_state": {"method": "r²SCAN+rVV10", "program": "dft", "energy_above_hull_meV_per_atom": 39, "band_gap_eV": 0.99, "band_gap_with_spin_orbit_eV": 0.96, "magnetic_order": "none"}, "run_times": {"this_property": ["HSE06 single point with band energies (14 atoms, 48 k-points, bands at 4 k-points): 48 s on 16 vCPUs (Intel Xeon).", "HSE06 single point (14 atoms, 16 k-points): 12 s on 16 vCPUs (Intel Xeon).", "HSE06+SOC single point (14 atoms, 16 k-points): 2.1 min on 16 vCPUs (Intel Xeon).", "Together these used 50 vCPU-minutes."]}}